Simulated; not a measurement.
{"what": "The least recoil energy that knocks Ti off a surface, as in sputtering and in the ion step of plasma atomic layer etching", "surface": "bare anatase TiO₂(001)", "kick": "It's given to the Ti atom, along the outward normal.", "series": "Other records change the material, its ending, the modifier, its coverage, the kicked atoms or the angle.", "method": "Born–Oppenheimer molecular dynamics in plane-wave PAW DFT, with r²SCAN in VASP, a cutoff of 400 eV and no dipole correction. It has Γ alone, Gaussian smearing of 0.08 eV, whose free energy it follows, and the PAW files O and Ti_pv.", "search": "The kicked atoms are given one common velocity, and the rest start still, at 0 K. Velocity Verlet moves them on VASP's forces, with no thermostat and a time step that keeps each move under about 0.1 Å. As bonds stretch, the electrons are solved again from spin-polarised starts, and a lower state is taken. A trial near the threshold then goes back to about where that state became the lower. The energy that it still gains is added to the outward motion of the kicked atoms and their ligands. A trial ends once the leading atom has turned back, or has come clear, with whatever it carries, by 2.5 Å more than the covalent radii's sum and at least 4 Å, or by 0.8 Å less once it's over the whole slab and pulled by under 0.2 eV/Å. One that does neither in 1.6 ps or 700 steps, or that nears the slab's next image, counts as not leaving. One that is clear counts as leaving if it has energy to spare. That is its kinetic energy along the normal, less the binding that remains and the numerical drift of the total energy, of which a hot molecule, or one with atoms that weren't kicked, is charged only its rise's share. The binding comes from the slab and the fragment calculated apart, each neutral and as it stands. Kicks are tried until one that takes it off and one that doesn't lie within 6%. That assumes that a stronger kick never does less, which can fail where the atom runs into others or can take them with it. Where that seemed likely, a weaker kick was tried too.", "limits": "This is one site and one direction, and counts only the first flight. What leaves is taken to be neutral, and the electrons stay in their lowest state that was found. Their total spin is free to change, which a real flight may be too quick for, and would then cost more. There are no vibrations, which would spread the threshold, and no spin–orbit coupling, which would lower it for a heavy open-shell atom. It isn't the ion energy at which sputtering begins, since an ion passes on only part of its energy, and that has to be turned outwards.", "check_against_measurements": "Three thresholds in r²SCAN were checked against electron-beam damage. A threshold's largest part is the energy to free an atom, which was checked by 24 elements' cohesive energies, without zero-point or spin–orbit terms. In r²SCAN those are a mean of 0.36 eV (6%) off, and the differences between elements 0.51 eV (25%), of which 94% have the right sign. The three thresholds meet the marks that were set beforehand, and those differences miss theirs, of 20%. Neither check has a surface of this sort, so it's unchecked.", "slab": "Ti₃₆O₇₂, over 128 Å². The slab was cut from the bulk crystal, with 4 trilayers, of which the lowest 2 are held. Its back is bare and relaxed. This slab is the plain cut, which leaves out any reconstruction of the real clean face. An adsorbate can open its strained Ti–O–Ti bridges. Its lattice is r²SCAN+rVV10's, from our DFT code. Its free atoms were relaxed in r²SCAN in VASP, to a largest force of 0.04 eV/Å.", "threshold_in_r²SCAN": {"eV": 21.3, "between_eV": [21.14, 22.05], "found": "where the spare energy vanishes, by interpolation", "the_Ti_leaves_just_above_it_as": "TiO", "note": "After a kick of 21.14 eV, TiO comes clear, but too slowly along the normal to get away. It then still has 1.8 eV of sideways motion, and wasn't followed further, so it might bounce off, and a kick under this threshold remove it in the end."}, "the_kicked_atoms": {"about": "In r²SCAN, before the kick. Bonds are judged by distance, up to 1.25 times the covalent radii's sum, but none is counted between a compound's cations, and only one for an H on a non-metal. Bader's charges scatter by about 0.1 e between like atoms.", "kicked_mass_Da": 47.9, "depth_of_the_Ti_under_the_highest_atom_Å": 0.55, "bonds_to_the_rest_Å": {"Ti–O": [1.76, 1.94, 1.94, 1.94, 2.18]}, "Bader_charges_e": {"the_kicked_Ti": 2.22, "mean_of_the_atoms_that_hold_it": {"O": -1.12}}, "the_slab's_gap_on_these_k_points_eV": 2.5}, "frozen_removal_energy": {"about": "The energy to take the kicked atoms far away with every atom frozen, theirs and the slab's, as single points on the r²SCAN structure. The slab and the free atoms are each neutral, and each the lowest that a few starting spins led to. The other methods start from r²SCAN's electronic states, and only rVV10 has long-range dispersion. Nothing relaxes, so it's more than a desorption energy.", "eV": {"r²SCAN": 20.75, "r²SCAN+rVV10": 20.98, "PBEsol": 21.41, "RPBE": 19.41, "HSE06": 20.64}, "the_methods": "agree that it costs energy", "spread_eV": 2.0, "spread_%_of_r²SCAN's": 9.6, "moments_in_r²SCAN_μB": {"free Ti": 4, "the slab that is left": 4.0}, "note": "That is r²SCAN's lowest state of the free atom, but the real one's has 2 unpaired electrons, by ASE's table."}, "trials_in_r²SCAN": [{"kick_eV": 20.05, "outcome": "the Ti turned back", "after_fs": 233, "steps_calculated": 159, "highest_rise_Å": 5.03, "gained_by_changes_of_spin_state_eV": 0.01, "drift_of_the_total_energy_%_of_the_kick": 1.3}, {"kick_eV": 21.14, "outcome": "TiO comes clear, but would fall back", "after_fs": 216, "steps_calculated": 143, "highest_rise_Å": 6.88, "kinetic_energy_along_the_normal_eV": 0.76, "binding_that_remains_eV": 1.05, "spare_eV": -0.34, "gained_by_changes_of_spin_state_eV": 0.02, "drift_of_the_total_energy_%_of_the_kick": 0.6}, {"kick_eV": 22.05, "outcome": "TiO leaves", "after_fs": 178, "steps_calculated": 126, "highest_rise_Å": 6.74, "kinetic_energy_along_the_normal_eV": 2.59, "binding_that_remains_eV": 0.61, "spare_eV": 1.96, "gained_by_changes_of_spin_state_eV": 0.05, "drift_of_the_total_energy_%_of_the_kick": 0.2}, {"kick_eV": 24.26, "outcome": "TiO leaves", "after_fs": 100, "steps_calculated": 75, "highest_rise_Å": 5.51, "kinetic_energy_along_the_normal_eV": 5.93, "binding_that_remains_eV": 0.78, "spare_eV": 4.99, "gained_by_changes_of_spin_state_eV": 0.02, "drift_of_the_total_energy_%_of_the_kick": 0.8}, {"kick_eV": 29.36, "outcome": "TiO leaves", "after_fs": 67, "steps_calculated": 61, "highest_rise_Å": 4.93, "kinetic_energy_along_the_normal_eV": 10.47, "binding_that_remains_eV": 0.61, "spare_eV": 9.81, "gained_by_changes_of_spin_state_eV": 0.15, "drift_of_the_total_energy_%_of_the_kick": 0.2}], "the_slowest_flight_that_left": {"about": "In r²SCAN, after the kick of 22.05 eV. The rise, the kinetic energy and the pull are along the normal, for the centre of mass of the kicked atoms with any ligands that hung on them, less any that have broken away. Their moment is that within the PAW spheres, which hold only part of it.", "columns": ["fs", "rise_Å", "kinetic_energy_eV", "the_cell's_potential_energy_eV", "pull_back_eV_per_Å", "moment_μB"], "rows": [[5.81, 0.54, 20.03, 1.98, 5.95, 0.0], [12.05, 1.07, 16.29, 5.31, 8.11, 0.0], [17.9, 1.52, 12.31, 8.31, 9.72, 0.0], [26.22, 2.05, 8.07, 10.97, 8.06, 1.23], [35.57, 2.51, 4.56, 12.11, 6.11, 1.08], [48.64, 3.07, 5.84, 12.75, -1.28, 0.95], [59.95, 3.58, 3.64, 13.65, 6.12, 1.38], [74.33, 4.02, 1.8, 13.38, -1.98, 1.0], [91.51, 4.54, 2.02, 14.52, 2.14, 1.42], [109.48, 5.01, 1.43, 14.35, 1.99, 1.02], [133.34, 5.52, 1.73, 15.72, -3.89, 1.54], [150.61, 6.02, 1.03, 14.6, 10.04, 1.06], [173.6, 6.57, 3.34, 15.8, -5.58, 1.43]], "as_TiO_comes_clear": {"angle_from_the_normal_deg": 30, "kinetic_energy_of_its_sideways_motion_eV": 0.85, "kinetic_energy_of_its_rotation_and_vibration_eV": 2.1, "kinetic_energy_of_the_slab_eV": 1.51, "largest_move_of_an_atom_of_the_slab_Å": 1.95}}, "least_energy_of_a_particle_that_could_give_the_kick": {"about": "By the kinematics of one elastic head-on collision, from the r²SCAN threshold. They hold only for one direct hit from behind the atom, as by an electron that has crossed a thin foil, and aren't thresholds for a plasma's ions.", "an_ion_eV": {"He": 74.7, "Ne": 25.5, "Ar": 21.5, "Kr": 23.0, "Xe": 27.2}, "an_electron_keV": 347.0}, "tests_of_the_method": {"The frozen removal energy in r²SCAN on a shifted 2×2 mesh": {"eV": 20.75, "difference_eV": -0.01, "difference_%": 0.0}}, "structure": {"about": "In Å, with atoms counted from 0.", "cell": [[11.325, 0.0, 0.0], [0.0, 11.325, 0.0], [0.0, 0.0, 22.1]], "symbols": ["O", "O", "O", "O", "O", "O", "O", "O", "O", "Ti", "Ti", "Ti", "Ti", "Ti", "Ti", "Ti", "Ti", "Ti", "O", "O", "O", "O", "O", "O", "O", "O", "O", "O", "O", "O", "O", "O", "O", "O", "O", "O", "Ti", "Ti", "Ti", "Ti", "Ti", "Ti", "Ti", "Ti", "Ti", "O", "O", "O", "O", "O", "O", "O", "O", "O", "O", "O", "O", "O", "O", "O", "O", "O", "O", "Ti", "Ti", "Ti", "Ti", "Ti", "Ti", "Ti", "Ti", "Ti", "O", "O", "O", "O", "O", "O", "O", "O", "O", "O", "O", "O", "O", "O", "O", "O", "O", "O", "Ti", "Ti", "Ti", "Ti", "Ti", "Ti", "Ti", "Ti", "Ti", "O", "O", "O", "O", "O", "O", "O", "O", "O"], "positions": [[11.319, 2.027, 2.0], [11.319, 5.802, 2.0], [11.319, 9.577, 2.0], [3.769, 2.027, 2.0], [3.769, 5.802, 2.0], [3.769, 9.577, 2.0], [7.544, 2.027, 2.0], [7.544, 5.802, 2.0], [7.544, 9.577, 2.0], [11.319, 11.231, 2.552], [11.319, 3.681, 2.552], [11.319, 7.456, 2.552], [3.769, 11.231, 2.552], [3.769, 3.681, 2.552], [3.769, 7.456, 2.552], [7.544, 11.231, 2.552], [7.544, 3.681, 2.552], [7.544, 7.456, 2.552], [1.882, 0.134, 2.915], [1.882, 3.909, 2.915], [1.882, 7.684, 2.915], [5.657, 0.134, 2.915], [5.657, 3.909, 2.915], [5.657, 7.684, 2.915], [9.432, 0.134, 2.915], [9.432, 3.909, 2.915], [9.432, 7.684, 2.915], [11.319, 11.187, 4.476], [11.319, 3.637, 4.476], [11.319, 7.412, 4.476], [3.769, 11.187, 4.476], [3.769, 3.637, 4.476], [3.769, 7.412, 4.476], [7.544, 11.187, 4.476], [7.544, 3.637, 4.476], [7.544, 7.412, 4.476], [1.882, 11.311, 4.87], [1.882, 3.761, 4.87], [1.882, 7.536, 4.87], [5.657, 11.311, 4.87], [5.657, 3.761, 4.87], [5.657, 7.536, 4.87], [9.432, 11.311, 4.87], [9.432, 3.761, 4.87], [9.432, 7.536, 4.87], [1.882, 1.839, 5.29], [1.882, 5.614, 5.29], [1.882, 9.389, 5.29], [5.657, 1.839, 5.29], [5.657, 5.614, 5.29], [5.657, 9.389, 5.29], [9.432, 1.839, 5.29], [9.432, 5.614, 5.29], [9.432, 9.389, 5.29], [1.875, 11.278, 6.872], [1.874, 3.728, 6.87], [1.874, 7.504, 6.87], [5.662, 11.278, 6.872], [5.661, 3.728, 6.869], [5.661, 7.503, 6.869], [9.442, 11.278, 6.872], [9.442, 3.728, 6.87], [9.443, 7.504, 6.87], [1.884, 1.879, 7.289], [1.883, 5.653, 7.291], [1.884, 9.427, 7.292], [5.66, 1.879, 7.29], [5.66, 5.652, 7.289], [5.66, 9.426, 7.29], [9.434, 1.88, 7.29], [9.435, 5.654, 7.292], [9.434, 9.427, 7.292], [11.322, 1.755, 7.698], [11.321, 5.511, 7.697], [11.321, 9.299, 7.698], [3.77, 1.754, 7.69], [3.771, 5.509, 7.688], [3.771, 9.295, 7.691], [7.549, 1.754, 7.692], [7.548, 5.509, 7.689], [7.548, 9.295, 7.692], [1.886, 2.02, 9.262], [1.886, 5.813, 9.255], [1.886, 9.56, 9.261], [5.659, 2.022, 9.255], [5.659, 5.815, 9.248], [5.659, 9.562, 9.255], [9.433, 2.019, 9.263], [9.433, 5.813, 9.257], [9.432, 9.559, 9.262], [11.323, 1.8, 9.632], [11.322, 5.583, 9.631], [11.322, 9.348, 9.633], [3.773, 1.798, 9.628], [3.773, 5.58, 9.625], [3.773, 9.346, 9.629], [7.545, 1.798, 9.629], [7.545, 5.58, 9.626], [7.545, 9.346, 9.63], [11.323, 0.122, 10.174], [11.324, 3.907, 10.179], [11.324, 7.674, 10.184], [3.782, 0.122, 10.171], [3.781, 3.908, 10.176], [3.782, 7.673, 10.183], [7.536, 0.122, 10.172], [7.535, 3.909, 10.177], [7.535, 7.673, 10.184]], "held_atoms": [0, 1, 2, 3, 4, 5, 6, 7, 8, 9, 10, 11, 12, 13, 14, 15, 16, 17, 18, 19, 20, 21, 22, 23, 24, 25, 26, 27, 28, 29, 30, 31, 32, 33, 34, 35, 36, 37, 38, 39, 40, 41, 42, 43, 44, 45, 46, 47, 48, 49, 50, 51, 52, 53], "kicked_atoms": [90], "direction_of_the_kick": [0, 0, 1], "moves_of_over_0.2_Å_by_the_end_of_the_trial_at_22.05_eV": {"O 56": [0.33, -0.04, -0.03], "O 62": [-0.34, -0.03, -0.03], "Ti 63": [-0.18, 0.01, 0.24], "Ti 69": [0.17, 0.01, 0.24], "O 72": [0.0, 0.29, -0.47], "O 73": [0.0, 0.24, -0.23], "O 74": [0.0, -0.35, -0.28], "O 76": [0.01, 0.06, 0.23], "O 79": [-0.01, 0.07, 0.24], "O 82": [-0.18, -0.35, 0.3], "O 85": [0.01, -0.38, 0.34], "O 86": [0.0, -0.07, 0.23], "O 88": [0.17, -0.35, 0.32], "Ti 90": [0.0, 1.28, 6.74], "Ti 91": [0.0, 0.08, 0.88], "Ti 92": [0.0, -0.46, -0.33], "Ti 93": [-0.08, -0.18, -0.15], "Ti 96": [0.07, -0.19, -0.15], "O 99": [0.01, 3.27, 7.82], "O 100": [0.0, 0.91, 1.73], "O 101": [0.0, -0.1, 0.31], "O 102": [-0.15, -0.19, -0.09], "O 105": [0.15, -0.2, -0.08]}}, "run_times": ["r²SCAN relaxation in VASP (108 atoms): 479 s on 32 vCPUs (AMD EPYC).", "single point in VASP (r²SCAN), 8 runs (106 to 108 atoms): 164 to 2,319 s each on 32 vCPUs (AMD EPYC, Intel Xeon).", "single points of a free atom or molecule in VASP, in several spin states (r²SCAN), 5 runs (1 to 2 atoms): 98 to 1,972 s each on 16 vCPUs (AMD EPYC).", "a leg of a r²SCAN trajectory in VASP, 38 runs (108 atoms): 1,349 to 7,073 s each on 32 vCPUs (AMD EPYC, Intel Xeon).", "single points in VASP (r²SCAN, r²SCAN+rVV10, PBEsol, RPBE), 2 runs (107 to 108 atoms): 219 to 573 s each on 32 vCPUs (AMD EPYC).", "single points of a free atom or molecule in VASP, in several spin states (r²SCAN, r²SCAN+rVV10, PBEsol, RPBE) (1 atoms): 1,097 s on 16 vCPUs (AMD EPYC).", "r²SCAN single point in VASP, with Bader's charges by critic2 (108 atoms): 153 s on 32 vCPUs (AMD EPYC).", "single points in VASP (r²SCAN, HSE06), 2 runs (107 to 108 atoms): 1,256 to 3,625 s each on 32 vCPUs (AMD EPYC).", "single points of a free atom or molecule in VASP, in several spin states (r²SCAN, HSE06) (1 atoms): 912 s on 16 vCPUs (AMD EPYC)."]}